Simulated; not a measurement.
{"formula": "Li3AlBi2", "space_group": "Ibam", "property": "band gap", "method": {"name": "HSE06, without phonons or spin–orbit coupling, but for the values that name the coupling", "program": "dft", "known_error": "In our tests on 27 semiconductors to which it gave under 1 eV, HSE06 missed the measured gap by 0.2 eV on average."}, "notes": ["The change that spin–orbit coupling makes to the gap is from HSE06 made self-consistent with it.", "In our tests on 16 gaps under 4 eV, HSE06 with the coupling was 0.2 eV narrower than measured on average, and it can be 1 eV narrower in an ionic crystal.", "Coordinates of k are in the reciprocal axes of the conventional cell."], "caution": "Some of these results are doubtful; see the notes after them.", "structure": {"cell": {"a": 6.003, "b": 14.149, "c": 6.576}, "sites": [["Li", "4a", 0, 0, 0.25], ["Li", "8j", 0.2433, 0.1689, 0], ["Al", "4b", 0.5, 0, 0.25], ["Bi", "8j", 0.2384, 0.3754, 0]], "relaxed_in": "r²SCAN", "starting_structure": "a calculated one from the Open Quantum Materials Database"}, "values": {"band_gap_eV": 0.17, "gap_type": "indirect", "valence_top_at": "Γ", "conduction_bottom_at": "zone-boundary point k = (0, 1, 0)", "least_direct_gap_eV": 0.74, "least_direct_gap_at": "zone-boundary point k = (0, 1, 0)", "band_gap_with_spin_orbit_eV": 0.0}, "ground_state": {"method": "r²SCAN", "program": "dft", "energy_above_hull_meV_per_atom": 0, "band_gap_eV": 0.12, "band_gap_with_spin_orbit_eV": 0.0, "magnetic_order": "none"}, "notes_on_the_results": {"notes": ["With the coupling, any gap is under 0.05 eV.", "The remaining notes are on the crystal's structure and ground state.", "Spin–orbit coupling takes the ground state's density of states at the Fermi level from 0.00 to 0.04 per eV per atom."]}, "run_times": {"this_property": ["HSE06 single point with band energies, 6 runs (12 atoms): from 8 s (3×3×3 k-mesh, bands at 4 k-points) to 18 s (48 k-points, bands at 4 k-points) on 16 vCPUs, summing to 86 s.", "HSE06+SOC single point (12 atoms, 48 k-points): 67 s on 16 vCPUs (AMD EPYC).", "Together these used 41 vCPU-minutes."]}}